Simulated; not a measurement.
{"formula": "Sr6Pd5", "space_group": "Immm", "property": "orbital make-up of the electronic states", "method": {"name": "r²SCAN, with Löwdin's projections of the states", "program": "our DFT code", "known_error": "In our tests on 61 crystals, our DFT code and VASP agreed within 0.05 eV on a centre and 1 point on a share nine times in ten, but another choice of orbitals often changes a share by 10 to 60% of itself, and typically moves a centre by 0.1 eV, or by 0.3 for an early metal's d and 0.7 for a metal's p."}, "notes": ["Our DFT code projects the states on free atoms' orbitals, made orthogonal by Löwdin's method, and our own script averages over energy, so counts and shares are approximate.", "A shell's centre is the mean energy of the middle 80% of its filled states, over all its element's atoms, and its marks are the means around their 10% and 90% points. Its count includes its share of the bonds, so a formally empty shell has one too.", "Energies are from the Fermi level, and states are counted down to −12 eV. A shell may have gaps between its marks, so its centre is a mean and needn't be a level. Weight in a distant band can pull a mark far out, and the centre too.", "Densities of states are of both spins, and are converged to about 5%, except beside narrow peaks and in dips. Those at the Fermi level are averaged over about 0.1 eV, so beside a steep edge they take in its tail.", "The rest of the states lies in shells that aren't named, such as most elements' outer s, or in no orbital, as between the atoms. Most metals' empty p shells aren't projected on, so their neighbours' counts and shares take in part of that weight.", "The empty d shell of Sr is projected on for the shares, and not for the counts.", "The d shell of Sr is wide enough to take in part of the neighbours' states, so its weight at the Fermi level can be too high."], "structure": {"cell": {"a": 5.24, "b": 7.458, "c": 15.731}, "sites": [["Sr", "4g", 0, 0.2456, 0], ["Sr", "8l", 0, 0.2521, 0.3316], ["Pd", "2b", 0, 0.5, 0.5], ["Pd", "4i", 0, 0, 0.167], ["Pd", "4j", 0.5, 0, 0.3327]], "relaxed_in": "r²SCAN", "starting_structure": "a calculated one from the Alexandria database"}, "values": {"filled_shells": {"Pd 4d": {"electrons_per_atom": 9.7, "centre_eV": -2.48, "lower_mark_eV": -2.9, "upper_mark_eV": -2.0}}, "states_at_the_fermi_level_per_eV_per_atom": 0.3, "mean_states_per_eV_per_atom_in_ranges_from_the_fermi_level": {"−1.5 to 0 eV": 0.42, "−0.3 to 0 eV": 0.45, "0 to 0.3 eV": 0.25, "0 to 1.5 eV": 0.54}, "shares_at_the_fermi_level_percent": {"Sr 4d": 58, "Pd 4d": 12, "the rest": 30}, "states_at_the_fermi_level_per_eV_per_atom_of_its_element": {"Sr 4d": 0.32, "Pd 4d": 0.08}}, "ground_state": {"method": "r²SCAN", "program": "our DFT code", "energy_above_hull_meV_per_atom": 64, "magnetic_order": "none"}, "notes_on_the_results": {"notes": ["Within 1.5 eV of the Fermi level the density of states, per eV and atom and averaged over about 0.1 eV, is highest (0.80) at +1.30 eV. Within 1.5 eV of the Fermi level it is lowest (0.22) at −0.40 eV."]}, "run_times": {"this_property": ["Our DFT code, r²SCAN single point with density of states, 2 runs (11 atoms, 7×7×7 k-mesh, 13×13×13 k-mesh for the density of states): 69 to 70 s each on 16 vCPUs (AMD EPYC).", "Of these, the runs added for the analysis of the shells (methods run: r²SCAN) used 19 vCPU-minutes.", "Of these, the runs added for the analysis of the Fermi level (methods run: r²SCAN) used 18 vCPU-minutes.", "A calculation may also rest on runs that weren't added for it."]}}